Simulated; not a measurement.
{"formula": "CrCl3", "space_group": "C2/m", "property": "relaxed structure and ground state", "method": {"name": "RPBE", "program": "dft", "in_general": "The crystal is relaxed with density functional theory in a plane-wave PAW code, using RPBE, a GGA functional, with spin. DFT starts from a learned potential's guess (PET-MAD or PET-OMat) where that lies near the starting structure, and from the starting structure too where the guess goes far. A few collinear magnetic orders are tried wherever a moment survives, and the relaxation keeps the starting symmetry unless such an order lowers it. All this is at 0 K, for perfectly ordered crystals, without zero-point energy, spin–orbit coupling, a Hubbard U or long-range dispersion forces.", "caveats": ["An early structure has it in P3₂12. This is the accepted one at room temperature, in C2/m."]}, "caution": "Some of these results are doubtful; see the notes after them.", "values": {"volume_Å3_per_atom": 29.84, "density_g_per_cm3": 2.2, "formation_energy_eV_per_atom": -1.137, "band_gap_eV": 1.66, "least_direct_gap_eV": 1.68, "magnetic_order": "ferromagnetic", "net_spin_moment_μB_per_formula_unit": 3.0, "largest_atomic_spin_moment_μB": 2.72}, "structure": {"cell": {"a": 6.182, "b": 10.707, "c": 7.449, "beta": 104.47}, "sites": [["Cr", "4g", 0, 0.1667, 0], ["Cl", "4i", 0.1921, 0, 0.1868], ["Cl", "8j", 0.2382, 0.318, 0.1867]], "relaxed_in": "RPBE", "starting_structure": "a calculated one from the Materials Project", "before_relaxation": {"space_group": "C2/m", "cell": {"a": 6, "b": 10.383, "c": 6.29, "beta": 107.49}, "sites": [["Cr", "4g", 0, 0.1667, 0], ["Cl", "4i", 0.2135, 0, 0.2234], ["Cl", "8j", 0.2481, 0.3222, 0.2224]]}}, "notes_on_the_results": {"notes": ["Relaxed CrCl₃: space group C2/m, 8 atoms in the primitive cell, 29.84 Å³ per atom, 2.20 g/cm³", "Neighbours: Cr has 6 Cl at 2.39 Å [CrCl₆ octahedron, angles 83 to 95°]. Cl1 has 2 Cr at 2.39 Å (97° apart). Cl2 has 2 Cr at 2.39 Å (97° apart). The shortest Cr–Cr distance is 3.57 Å.", "The strongest bonds, judged by their lengths, form layers, and the shortest contact between those is Cl–Cl at 4.86 Å.", "Formation energy: −1.137 eV per atom, from antiferromagnetic bcc Cr (space group Im-3m) and Cl₂ molecules.", "Magnetism: undecided, since the lowest states are too close to rank with confidence. One has opposed spins and no net moment, and the results here are for another, which is ferromagnetic, with a net moment of 3.00 μB per formula unit (μ₀M = 0.293 T). The moments within atomic spheres, whose radii are about 0.4 of each atom's shortest bond and so grow with it, are Cr 2.72 μB.", "This is the lowest state found from 20 collinear starts. On the structure relaxed from parallel spins, rougher runs with fewer k-points give the states these energies in meV per Cr, by the share of Cr–Cr pairs that are opposed: none at 3.57 Å, none at 7.14 Å and all at 7.45 Å, 0.0; none at 3.57 Å, none at 7.14 Å and half at 7.45 Å, 0.0; parallel, 0; 1/3 at 3.57 Å, all at 7.14 Å and all at 7.45 Å, +5.5; all at 3.57 Å, all at 7.14 Å and all at 7.45 Å, +13.3. With the full k-points, and relaxed only where that promised a gain, the best other state lies within 0.1 meV per Cr of it. The list leaves out further states, from +5.5 up.", "Band gap (RPBE): 1.66 eV, indirect, from the zone-boundary point k = (0, 1, 0) to the zone-boundary point k = (0, 1, 0.5). Both edges belong to the majority spin. The least direct gap within one spin is 1.68 eV, at the zone-boundary point k = (0, 1, 0.5). Here k is in the reciprocal axes of the conventional cell."], "on_the_method": {"caveats": ["Its layers, chains or molecules are all but unbound in this functional, so its volume probably depends on where the relaxation stopped."]}}, "run_times": {"this_calculation": ["RPBE single point, 29 runs: from 3 s (8 atoms, 24 k-points, light settings) to 17 s (16 atoms, 72 k-points, spin-polarised, light settings) on 4 vCPUs (AMD EPYC), summing to 4.0 min.", "RPBE relaxation, 2 runs (8 atoms, spin-polarised): 7 s (45 k-points, 2 steps) and 24 s (48 k-points, 11 steps) on 4 vCPUs (AMD EPYC).", "RPBE relaxation, 3 runs (spin-polarised, 2 steps): from 6 s (8 atoms, 192 k-points) to 8 s (16 atoms, 96 k-points) on 16 vCPUs (AMD EPYC), summing to 21 s.", "RPBE single point with band energies, 3 runs (8 atoms, 192 k-points, spin-polarised): from 11 s (bands at 98 k-points) to 32 s (bands at 44 k-points) on 16 vCPUs, summing to 56 s.", "Together these used 38 vCPU-minutes."]}}